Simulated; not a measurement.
{"title": "The residual resistivity of amorphous Mo48Si12O40", "composition, at.%": {"Mo": 47.9, "Si": 12.1, "O": 40.0}, "series": ["The residual resistivity of amorphous Mo–Si–O with Mo:Si about 4:1", "The residual resistivity of amorphous Mo–Si–O with about 40 at.% O"], "method": "The Kubo–Greenwood formula, summed by our own script on the levels and velocities of plane-wave PAW DFT in VASP 6.6.1, in r²SCAN, PBEsol and LDA, all on structures that PBEsol relaxed at 520 eV on 2×2×2 k-points. Each method has one self-consistent run on each cell, on 8 other inequivalent k-points, at 400 eV, with a Gaussian smearing of 0.1 eV and the PBE PAW datasets O, Si and Mo. The runs have no spin, and no moments were tried. A periodic cell conducts perfectly by itself, so each one's conductivity, as a mean over directions, was summed with an added scattering rate η of 0.1 to 0.5 eV (a Lorentzian's half width), and fitted to 1/(ρ + aη) + cη. The result is the cells' mean ρ, and the extrapolation is our own. The atoms are at rest, so it leaves out phonons, as well as grain boundaries, surfaces, spin–orbit coupling and localisation beyond the cell.", "structures found by": "Three glasses of 140 atoms in a cube were quenched on the learned potential PET-MAD-XS, which has no spin, with every mass set to 40 u. Each random packing was held at 4200 K for 4 ps, cooled to 1260 K at a fixed volume, in 20 ps, and then further at zero pressure. The learned potential PET-MAD relaxed its atoms, and PBEsol then relaxed those and its volume. That is a far faster quench than any real one, and a deposited film may be less dense, differently ordered, partly crystalline or of several phases.", "our tests": "We haven't tested the size of the glass's cell, or the speed of its quench.", "lab check": "This method missed its lab check on glasses. r²SCAN (or PBEsol, for one with moments) was off by a factor of 1.5 on average, where our limit for passing is 1.35, against the measured resistivities of 14 amorphous alloys of transition metals with Si, Al or N. It was too low for 12 of them, and sevenfold too low for the richest in Si. It also put two of Ti with Si in the wrong order, among three pairs that differ only in composition. All were of two elements, only one had N, and none had Cu, Ru, Rh, Ir, B, C, O or two transition metals.", "doubts": ["Some of these results are doubtful; see the notes after them."], "results": {"r²SCAN": {"the residual resistivity, in µΩ·cm": 449, "the same from each cell alone, µΩ·cm": [441, 471, 436], "the same from η of 0.2 to 0.6 eV, µΩ·cm": 428, "states at the Fermi level, per eV and atom": 0.35}, "PBEsol": {"the residual resistivity, in µΩ·cm": 405, "the same from each cell alone, µΩ·cm": [399, 417, 398], "the same from η of 0.2 to 0.6 eV, µΩ·cm": 386, "states at the Fermi level, per eV and atom": 0.39}, "LDA": {"the residual resistivity, in µΩ·cm": 401, "the same from each cell alone, µΩ·cm": [395, 412, 394], "the same from η of 0.2 to 0.6 eV, µΩ·cm": 382, "states at the Fermi level, per eV and atom": 0.39}}, "the methods' range, as % of their mean": 11, "each element's rough share of the states at the Fermi level within the atoms' spheres, in r²SCAN, %": {"Mo": 92, "Si": 1, "O": 7}, "the relaxed cells, in PBEsol": {"density, g/cm³": 7.06, "shortest and typical distance from an atom of the first element to the nearest of the second, Å": {"Si–Si": [2.38, 3.02], "Si–O": [1.58, 1.66], "Si–Mo": [2.37, 2.65], "O–O": [2.29, 2.55], "O–Mo": [1.89, 2.07], "Mo–Mo": [2.27, 2.52]}}, "the first cell": {"vectors, Å": [[12.171, 0.0, 0.0], [0.0, 12.171, 0.0], [0.0, 0.0, 12.171]], "atoms, Å": [["O", 4.58, 5.86, 7.89], ["O", 5.23, 5.32, 1.34], ["O", 0.88, 2.26, 11.48], ["O", 4.38, 11.14, 8.87], ["O", 5.56, 8.04, 5.83], ["O", 0.95, 4.79, 11.07], ["O", 1.01, 5.29, 3.95], ["O", 3.71, 8.61, 4.39], ["O", 9.6, 3.73, 2.24], ["O", 11.27, 3.75, 9.24], ["O", 5.35, 5.66, 5.26], ["O", 2.78, 0.33, 7.23], ["O", 1.98, 5.29, 1.29], ["O", 9.85, 5.66, 10.19], ["O", 12.04, 11.09, 7.28], ["O", 5.1, 8.75, 8.5], ["O", 9.65, 4.89, 7.3], ["O", 11.25, 6.08, 5.74], ["O", 7.8, 9.62, 1.86], ["O", 0.82, 5.88, 8.69], ["O", 10.53, 1.02, 5.95], ["O", 7.67, 9.25, 6.77], ["O", 5.22, 0.6, 4.01], ["O", 7.28, 6.53, 7.24], ["O", 5.5, 0.44, 6.61], ["O", 11.94, 8.82, 11.74], ["O", 3.92, 3.59, 0.14], ["O", 10.48, 8.68, 4.78], ["O", 8.2, 12.13, 11.33], ["O", 8.05, 0.78, 4.14], ["O", 11.69, 3.56, 5.44], ["O", 3.14, 6.46, 5.38], ["O", 3.72, 11.01, 5.46], ["O", 9.56, 10.42, 8.07], ["O", 2.89, 8.58, 7.01], ["O", 3.47, 5.3, 10.13], ["O", 9.46, 1.27, 1.94], ["O", 12.16, 12.13, 1.7], ["O", 10.37, 1.19, 8.53], ["O", 6.34, 10.61, 5.1], ["O", 9.72, 11.2, 2.95], ["O", 1.71, 3.54, 8.79], ["O", 11.53, 6.42, 0.52], ["O", 2.46, 7.56, 2.24], ["O", 7.74, 6.09, 4.64], ["O", 9.24, 2.55, 11.82], ["O", 5.07, 7.07, 3.2], ["O", 7.31, 11.99, 1.72], ["O", 7.4, 8.54, 4.05], ["O", 8.61, 4.9, 0.2], ["O", 7.23, 2.87, 1.16], ["O", 9.99, 7.86, 7.3], ["O", 10.66, 0.22, 10.98], ["O", 4.71, 10.48, 2.75], ["O", 5.74, 3.05, 3.37], ["O", 11.79, 2.67, 1.78], ["Si", 8.16, 6.86, 3.15], ["Si", 11.0, 10.81, 1.82], ["Si", 5.07, 0.42, 0.3], ["Si", 6.86, 5.43, 5.93], ["Si", 0.49, 4.45, 9.52], ["Si", 6.71, 9.07, 5.43], ["Si", 4.56, 7.2, 4.78], ["Si", 8.52, 0.18, 2.71], ["Si", 0.32, 11.18, 5.6], ["Si", 5.15, 11.7, 5.24], ["Si", 8.84, 2.57, 1.24], ["Si", 8.18, 10.82, 7.2], ["Si", 9.48, 1.46, 7.11], ["Si", 10.35, 4.58, 5.75], ["Si", 6.49, 2.84, 8.99], ["Si", 3.45, 8.82, 11.15], ["Si", 8.44, 8.65, 10.61], ["Mo", 6.49, 5.28, 8.77], ["Mo", 10.01, 5.66, 1.55], ["Mo", 4.26, 7.04, 1.27], ["Mo", 2.18, 9.52, 5.23], ["Mo", 5.66, 10.05, 10.11], ["Mo", 4.68, 2.32, 10.86], ["Mo", 2.67, 1.73, 0.32], ["Mo", 9.21, 3.8, 9.1], ["Mo", 4.5, 10.22, 0.71], ["Mo", 2.44, 2.31, 7.19], ["Mo", 0.48, 0.31, 11.21], ["Mo", 0.81, 3.71, 0.72], ["Mo", 6.02, 8.61, 2.19], ["Mo", 10.58, 7.39, 11.02], ["Mo", 1.2, 11.3, 3.24], ["Mo", 7.13, 5.88, 1.1], ["Mo", 8.48, 8.07, 0.83], ["Mo", 0.09, 1.51, 5.08], ["Mo", 1.04, 6.79, 5.37], ["Mo", 2.4, 6.3, 11.52], ["Mo", 2.78, 3.61, 2.31], ["Mo", 8.23, 10.9, 9.7], ["Mo", 1.7, 3.55, 4.85], ["Mo", 7.2, 2.47, 4.54], ["Mo", 2.37, 6.64, 7.42], ["Mo", 3.98, 2.4, 4.33], ["Mo", 4.39, 7.07, 9.61], ["Mo", 1.39, 11.91, 8.67], ["Mo", 1.13, 1.65, 2.7], ["Mo", 11.04, 8.29, 1.43], ["Mo", 6.98, 8.0, 8.79], ["Mo", 10.6, 6.8, 3.87], ["Mo", 11.56, 4.03, 3.26], ["Mo", 2.99, 9.48, 2.72], ["Mo", 8.73, 4.31, 3.98], ["Mo", 0.98, 10.08, 10.49], ["Mo", 10.45, 10.26, 11.49], ["Mo", 3.46, 11.72, 10.64], ["Mo", 1.39, 7.7, 9.78], ["Mo", 9.41, 9.07, 3.18], ["Mo", 0.97, 9.3, 7.49], ["Mo", 11.07, 11.47, 9.16], ["Mo", 6.01, 8.0, 11.71], ["Mo", 2.41, 0.53, 5.2], ["Mo", 1.64, 8.6, 0.63], ["Mo", 7.36, 10.64, 0.19], ["Mo", 2.13, 1.83, 9.85], ["Mo", 5.04, 5.21, 11.44], ["Mo", 11.8, 7.09, 7.53], ["Mo", 3.79, 0.28, 2.5], ["Mo", 7.99, 3.43, 6.75], ["Mo", 0.08, 9.0, 3.91], ["Mo", 3.16, 9.52, 8.75], ["Mo", 0.57, 6.5, 2.26], ["Mo", 9.1, 1.43, 10.11], ["Mo", 7.42, 3.55, 11.22], ["Mo", 4.41, 1.03, 8.39], ["Mo", 7.92, 6.08, 10.84], ["Mo", 10.72, 8.85, 8.93], ["Mo", 3.85, 4.0, 8.54], ["Mo", 1.83, 11.25, 0.76], ["Mo", 5.4, 2.63, 6.69], ["Mo", 9.09, 6.58, 8.53], ["Mo", 6.55, 0.69, 10.36], ["Mo", 7.16, 0.71, 7.82], ["Mo", 5.02, 2.6, 1.58], ["Mo", 3.75, 4.51, 6.08]]}, "notes_on_the_results": {"doubts": ["Above about 300 µΩ·cm, localisation and the functionals' too small gaps matter, so the true value may be far higher.", "Its elements have begun to part, on the scale of the whole cell, so the value may depend on the cell's size."]}, "run_times": ["melting and quenching, on the learned potential PET-MAD-XS, 3 runs (140 atoms): 709 to 940 s each on 4 vCPUs (Intel Xeon).", "relaxations with the learned potential PET-MAD, and not DFT, 3 runs (140 atoms): 35 to 64 s each on 4 vCPUs (AMD EPYC).", "PBEsol relaxation, in VASP, 10 runs (140 atoms): 356 to 2,515 s each on 32 vCPUs (AMD EPYC).", "r²SCAN single point with optical matrix elements, in VASP, 3 runs (140 atoms): 779 to 1,260 s each on 32 vCPUs (AMD EPYC, Intel Xeon).", "PBEsol single point with optical matrix elements, in VASP, 3 runs (140 atoms): 499 to 759 s each on 32 vCPUs (AMD EPYC).", "LDA single point with optical matrix elements, in VASP, 3 runs (140 atoms): 692 to 991 s each on 32 vCPUs (AMD EPYC)."]}